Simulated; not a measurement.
{"formula": "SmYbSe3", "space_group": "Cmcm", "property": "plasma frequency and Fermi velocity", "method": {"name": "r²SCAN+rVV10", "program": "Our DFT code and BoltzTraP2 26.3.1", "known_error": "In our tests on 28 metals, its plasma frequencies missed the measured ones by 13% in the median and were mostly too high, most of all in the magnets Fe and FeSn, at 1.7 and 2.6 times the measured."}, "notes": ["BoltzTraP2 interpolated the bands from 2359 irreducible k-points. The sums over the Fermi surface are at 300 K, without spin–orbit coupling. The plasma frequency is Drude's, unscreened. All electrons are taken to have one mean free path λ, which isn't calculated. Correlations that make electrons heavier are left out.", "These are the figures of the magnetic order that is given, and can change much with that order.", "The remaining notes are on the crystal's structure and ground state.", "Sm is calculated as trivalent, with its 4f electrons held in the core, so their moment and levels are left out. Its PAW file is pslibrary's, regenerated with an added f projector that was set by agreement with VASP.", "r²SCAN binds trivalent Yb too weakly, by about 0.6 eV for each Yb atom beyond its usual error, and divalent YbCl₂ by 0.4, in our tests against measurement. It also puts Yb's filled 4f levels too high, which narrows the gap of a compound of divalent Yb or closes it.", "The ground state's values with spin–orbit coupling are our DFT code's without it, plus the changes that VASP finds in r²SCAN, since our DFT code can't add it with our PAW files that hold 4f electrons in the core.", "r²SCAN+rVV10 can give a metal moments that are too large, or that the real one lacks, and can choose the wrong order."], "caution": "The crystal's structure or ground state is in some doubt; see the notes after the results.", "structure": {"cell": {"a": 3.988, "b": 13.066, "c": 9.853}, "sites": [["Sm", "4c", 0, 0.251, 0.25], ["Yb", "4a", 0, 0, 0], ["Se", "4c", 0, 0.9097, 0.25], ["Se", "8f", 0, 0.3541, 0.5676]], "relaxed_in": "r²SCAN+rVV10", "starting_structure": "a measured one from the Crystallography Open Database"}, "values": {"plasma_frequency_eV": 0.6, "rms_fermi_velocity_1e5_m_per_s": 1.29, "resistivity_times_mean_free_path_1e-16_ohm_m2": 258, "lowest_plasma_frequency_eV": 0.44, "highest_plasma_frequency_eV": 0.76, "resistivity_times_mean_free_path_along_best_axis_1e-16_ohm_m2": 197, "resistivity_times_mean_free_path_along_worst_axis_1e-16_ohm_m2": 364}, "ground_state": {"method": "r²SCAN+rVV10", "program": "our DFT code", "energy_above_hull_meV_per_atom": 41, "magnetic_order_without_the_4f_moments_of_Sm": "antiferromagnetic"}, "notes_on_the_results": {"notes": ["The plasma frequency is 0.76 eV along a, 0.55 along b and 0.44 along c, with a root mean square of 0.60. On their own k-mesh, these sums have 0.21 states per eV and atom at the Fermi level.", "The resistivity times λ is 197 × 10⁻¹⁶ Ω m² along a, 263 along b and 364 along c, with a harmonic mean of 258.", "The remaining notes are on the crystal's structure and ground state.", "One compound that might be among its lowest competing phases, Sm₄Yb₁₁Se₂₂ (from the Materials Project, space group C2/m, with 37 atoms in its primitive cell), went uncalculated, so the energy above the hull may be too low.", "With an open 4f shell on Yb, the crystal may really have a gap: in our tests r²SCAN left none in NaYbS₂, to which HSE06 gave 2.2 eV.", "Spin–orbit coupling takes the ground state's density of states at the Fermi level from 0.33 to 0.49 per eV per atom."]}, "run_times": {"this_property": ["Our DFT code, r²SCAN+rVV10 single point with band energies, 19 runs (20 atoms, 240 k-points, spin-polarised): from 5.9 min (bands at 50 k-points) to 9.6 min (bands at 320 k-points) on 16 vCPUs (AMD EPYC), summing to 2.4 h.", "BoltzTraP2, band interpolation and Boltzmann transport, 5 runs (20 atoms, 16 bands): from 3 s (50 irreducible k-points) to 26 s (2,359 irreducible k-points) on 4 vCPUs (Intel Xeon), summing to 41 s.", "Together these used 38 vCPU-hours."]}}